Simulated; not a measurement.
{"formula": "CuSnSbS4", "space_group": "Imma", "property": "phonon spectrum", "method": {"name": "harmonic phonons by finite displacements in r²SCAN", "program": "The DFT code for the forces and phonopy 4.13 for the interpolation, with our own scripts for the force constants and sums", "known_error": "In our tests on crystals that r²SCAN makes metals without moments, the entropy at 298 K was typically 2% from the measured one and at worst 13% too low (13 crystals), the highest optical frequency at Γ, without any longitudinal shift, typically 4% and at worst 14% (14), and the zone's boundary wasn't tested."}, "notes": ["The force constants are from frozen waves at 5 distinct wavevectors, on a superlattice that is at least 15 Å across. The softest waves were calculated again with more k-points.", "The electrons are smeared by 0.15 eV, which weakens any anomaly that comes from the Fermi surface.", "The sums over the modes are given whether or not the crystal survives to each temperature, and leave out anharmonicity, thermal expansion and the electrons' part.", "The k-points can move a metal's low modes far: in our tests a denser mesh raised one by half in one metal, and made a large imaginary one real in another.", "An instability that the Fermi surface causes between the calculated wavevectors could be missed, as could a weak one to a uniform strain.", "The Debye temperature is that of a Debye spectrum with the same mean frequency, and can lie far from the usual one, which rests on the sound waves.", "The dispersion's lines are in the reciprocal axes of the conventional cell, and run from Γ up to the wave that doubles the primitive cell. A point with * is interpolated, which is least sure for the lowest branches, and can make a real mode imaginary.", "Wavevectors q are in the reciprocal axes of the conventional cell.", "The values leave out spin–orbit coupling.", "The remaining notes are on the crystal's structure and ground state.", "r²SCAN puts Cu's and Ag's filled d levels too high, so such a compound's gap is typically 0.6 to 1.1 eV too narrow, and can close."], "caution": "Some of these results are doubtful; see the notes after them.", "structure": {"cell": {"a": 7.512, "b": 7.683, "c": 10.589}, "sites": [["Cu", "4e", 0, 0.25, 0.6316], ["Sn", "4a", 0, 0, 0], ["Sb", "4c", 0.25, 0.25, 0.25], ["S", "8h", 0, 0.0059, 0.7557], ["S", "8i", 0.2415, 0.25, 0.9916]], "relaxed_in": "r²SCAN", "starting_structure": "a calculated one from the Alexandria database"}, "values": {"has_imaginary_modes": false, "highest_frequency_cm-1": 342, "optical_frequencies_at_gamma_cm-1": [38, 47, 49, 78, 79, 80, 88, 90, 92, 100, 113, 134, 139, 147, 150, 168, 169, 170, 191, 193, 198, 201, 206, 206, 208, 213, 219, 220, 224, 232, 237, 275, 279, 287, 290, 291, 306, 313, 332], "frequencies_at_zone_boundary_cm-1": {"q = (0, 1/2, 1/2)": [23, 40, 44, 55, 63, 63, 74, 77, 78, 82, 104, 109, 111, 120, 123, 129, 134, 140, 144, 149, 173, 179, 186, 196, 204, 213, 213, 220, 222, 223, 234, 237, 240, 248, 269, 271, 275, 286, 291, 308, 318, 342], "q = (0, 0, 1)": [40, 45, 57, 60, 60, 75, 78, 84, 84, 85, 99, 105, 114, 118, 125, 125, 128, 130, 140, 153, 154, 173, 191, 201, 202, 211, 224, 224, 225, 229, 235, 237, 243, 257, 257, 271, 283, 294, 300, 311, 318, 322], "q = (1/2, 0, 1/2)": [44, 45, 50, 57, 62, 76, 77, 80, 82, 85, 91, 108, 114, 120, 127, 127, 141, 145, 148, 154, 155, 176, 197, 199, 207, 208, 214, 220, 223, 224, 226, 234, 236, 244, 275, 280, 285, 288, 297, 302, 306, 332], "q = (1/2, 1/2, 0)": [51, 51, 57, 57, 71, 71, 82, 82, 86, 86, 104, 104, 118, 118, 126, 126, 135, 135, 154, 154, 179, 179, 187, 187, 204, 204, 213, 213, 223, 223, 236, 236, 243, 243, 273, 273, 284, 284, 299, 299, 320, 320]}, "dispersion_cm-1": {"(ζ, 0, 0)": {"ζ = 0": [0, 0, 0, 38, 47, 49, 78, 79, 80, 88, 90, 92, 100, 113, 134, 139, 147, 150, 168, 169, 170, 191, 193, 198, 201, 206, 206, 208, 213, 219, 220, 224, 232, 237, 275, 279, 287, 290, 291, 306, 313, 332], "ζ = 1/2*": [41, 46, 54, 56, 58, 78, 78, 80, 83, 86, 92, 101, 103, 125, 129, 140, 146, 148, 151, 154, 160, 175, 189, 195, 198, 200, 206, 221, 228, 231, 232, 233, 234, 243, 277, 277, 288, 288, 299, 301, 310, 324], "ζ = 1": [40, 45, 57, 60, 60, 75, 78, 84, 84, 85, 99, 105, 114, 118, 125, 125, 128, 130, 140, 153, 154, 173, 191, 201, 202, 211, 224, 224, 225, 229, 235, 237, 243, 257, 257, 271, 283, 294, 300, 311, 318, 322]}, "(0, ζ, 0)": {"ζ = 0": [0, 0, 0, 38, 47, 49, 78, 79, 80, 88, 90, 92, 100, 113, 134, 139, 147, 150, 168, 169, 170, 191, 193, 198, 201, 206, 206, 208, 213, 219, 220, 224, 232, 237, 275, 279, 287, 290, 291, 306, 313, 332], "ζ = 1/2*": [20, 32, 43, 56, 64, 67, 70, 79, 83, 85, 105, 106, 107, 120, 128, 135, 137, 141, 149, 158, 158, 171, 189, 194, 199, 210, 218, 219, 220, 221, 230, 239, 243, 249, 270, 272, 275, 280, 302, 309, 316, 334], "ζ = 1": [40, 45, 57, 60, 60, 75, 78, 84, 84, 85, 99, 105, 114, 118, 125, 125, 128, 130, 140, 153, 154, 173, 191, 201, 202, 211, 224, 224, 225, 229, 235, 237, 243, 257, 257, 271, 283, 294, 300, 311, 318, 322]}, "(0, 0, ζ)": {"ζ = 0": [0, 0, 0, 38, 47, 49, 78, 79, 80, 88, 90, 92, 100, 113, 134, 139, 147, 150, 168, 169, 170, 191, 193, 198, 201, 206, 206, 208, 213, 219, 220, 224, 232, 237, 275, 279, 287, 290, 291, 306, 313, 332], "ζ = 1/2*": [39, 41, 44, 46, 58, 69, 77, 79, 82, 87, 87, 94, 101, 119, 130, 130, 143, 144, 158, 158, 164, 173, 193, 196, 203, 206, 211, 212, 217, 226, 229, 234, 238, 246, 273, 273, 286, 293, 294, 306, 312, 336], "ζ = 1": [40, 45, 57, 60, 60, 75, 78, 84, 84, 85, 99, 105, 114, 118, 125, 125, 128, 130, 140, 153, 154, 173, 191, 201, 202, 211, 224, 224, 225, 229, 235, 237, 243, 257, 257, 271, 283, 294, 300, 311, 318, 322]}}, "density_of_states": {"bin_width_cm-1": 20, "percent_of_modes": [0, 2, 8, 8, 8, 7, 8, 7, 5, 6, 9, 11, 3, 5, 7, 5, 2, 0]}, "mean_frequency_cm-1": 172, "mean_frequency_by_element_cm-1": {"Cu": 108, "Sn": 118, "Sb": 106, "S": 219}, "debye_temperature_of_the_mean_frequency_K": 331, "widest_gap_cm-1": 0, "zero_point_energy_meV_per_atom": 32.1, "vibrational_free_energy_meV_per_atom": {"50 K": 31, "100 K": 27, "200 K": 7, "298 K": -23, "600 K": -159, "1000 K": -399}, "vibrational_entropy_J_per_K_mol_atoms": {"50 K": 4.3, "100 K": 12.2, "200 K": 25.2, "298 K": 34.2, "600 K": 51.0, "1000 K": 63.6}, "isochoric_heat_capacity_J_per_K_mol_atoms": {"50 K": 7.5, "100 K": 15.4, "200 K": 21.5, "298 K": 23.3, "600 K": 24.5, "1000 K": 24.8}, "isochoric_specific_heat_at_298_K_J_per_g_K": 0.377, "mean_on_site_force_constant_N_per_m": {"Cu": 52, "Sn": 131, "Sb": 108, "S": 99}, "rms_displacement_along_one_axis_at_298_K_Å": {"Cu": 0.128, "Sn": 0.106, "Sb": 0.118, "S": 0.104}, "rms_displacement_along_one_axis_at_0_K_Å": {"Cu": 0.054, "Sn": 0.041, "Sb": 0.043, "S": 0.054}, "rms_displacement_by_axis_at_298_K_Å": {"Cu": {"a": 0.139, "b": 0.114, "c": 0.128}, "Sn": {"a": 0.114, "b": 0.096, "c": 0.107}, "Sb": {"a": 0.1, "b": 0.14, "c": 0.11}, "S": {"a": 0.105, "b": 0.1, "c": 0.106}}}, "ground_state": {"method": "r²SCAN", "program": "dft", "energy_above_hull_meV_per_atom": 64, "magnetic_order": "none"}, "notes_on_the_results": {"notes": ["The zone's boundary is listed only where a wave doubles the cell. The softest mode there has 61% of its kinetic energy on Sb, 14% on Sn, 13% on Cu and 12% on S. Sb moves furthest.", "The spectrum has no gap wider than 6 cm⁻¹.", "It's calculated as a metal, without LO–TO splitting, so if the real crystal has a gap, the top of each band of modes may be too low."]}, "run_times": {"this_property": ["r²SCAN single point (14 atoms, 128 k-points): 26 s on 4 vCPUs (AMD EPYC).", "r²SCAN single point, 79 runs: from 13 s (14 atoms, 128 k-points) to 2.6 min (28 atoms, 192 k-points) on 16 vCPUs, summing to 54 min.", "phonopy, phonon spectrum and thermal properties from given force constants (14 atoms): 2 s on 4 vCPUs (Intel Xeon).", "phonopy, phonon density of states from given force constants (14 atoms): 3 s on 4 vCPUs (Intel Xeon).", "phonopy, phonon dispersion from given force constants (14 atoms): 2 s on 4 vCPUs (Intel Xeon).", "Together these used 14 vCPU-hours."]}}